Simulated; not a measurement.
{"reaction": "Ta(NEtMe)5 → Ta(NEtMe)4 + NEtMe", "what": "Loss of NEtMe from pentakis(ethylmethylamido)tantalum as a radical, in the gas", "ligands": {"NEtMe": "ethylmethylamido"}, "about": "Each species is calculated as one uncharged molecule in vacuum, in its lowest form found, whatever its form in a real solid, liquid or vapour. Molecules are chosen to fill series, and some have never been made.", "series": ["Loss of NEtMe from M(NEtMe)5 as a radical, in the gas", "Loss of X from TaX5 as a radical, in the gas", "Loss of NEtMe from Ta(NEtMe)Z4 as a radical, in the gas"], "method": {"program": "The DFT code, in Gaussian basis sets, with all electrons and scalar relativity (X2C).", "structures": "Shapes, conformers and spins were searched with the learned potential OrbMol-v2. The lowest few of each spin were then relaxed in PBE0-D3(BJ), which also gave the harmonic vibrations. That used x2c-TZVPPall on C and H, and the energies' basis on other atoms.", "energies": "Single points on those structures, each with a search for lower electronic states, in x2c-TZVPPall (quadruple zeta from K on) with added diffuse functions, and with no counterpoise correction. Open shells are unrestricted, and so is a singlet where that lowers it. Each species has the spin that is lowest in ωB97M-V, which is the main method. ωB97M(2) is a double hybrid. Its second-order term can fail badly for a partly filled d shell, above all in the first row.", "thermal_terms": "An ideal gas at 1 bar, of rigid rotors with PBE0-D3(BJ)'s unscaled harmonic vibrations. The entropy of modes under about 100 cm⁻¹ is damped by Grimme's formula. Only one conformer counts, so entropies and free energies of floppy molecules are rough. All the methods share these terms, and the spin–orbit shift.", "charges_and_bond_orders": "Intrinsic charges and spin populations come from the DFT code's own form of intrinsic atomic orbitals, and bond orders are Wiberg–Mayer indices in similar orbitals.", "spin_orbit_coupling": "Its shift is that of self-consistent two-component PBE0, in a triple-zeta basis with spin–orbit core potentials on heavy atoms. A light degenerate radical has its first-order lowering instead, and a free F, Cl or Br atom has its hydride's shift plus that lowering (an atom's from the DFT code's built-in PBE atom)."}, "check_against_measurements": "This reaction counts as unchecked, as the check had too few cases like it. On 30 measured transition metals' bond enthalpies (nearly all to F, Cl or methyl, and none of them to Zr or Hf), ωB97M-V is off by a mean of 18 kJ/mol (4.8%), and passes the marks that were set beforehand.", "check_of_the_search": "Of 139 random reactions that were searched again, with 2.5 times the effort and other random starts, 0 of 263 species and 2 of 32 saddles came out over 4 kJ/mol lower. The largest fall in a barrier was 41 kJ/mol (13%). The reaction enthalpies moved by a mean of 0.1 kJ/mol (0.04%). That leaves out 1 whose repeat hadn't ended.", "products_less_reactants": {"enthalpy_at_298_K_kJ_per_mol": {"ωB97M-V": 272.9, "PBE0-D3(BJ)": 260.8, "r²SCAN-D4": 267.0, "ωB97M(2)": 295.8}, "agreement": "The 4 values agree on its sign. They span 35 kJ/mol, or 13% of ωB97M-V's.", "its_parts_kJ_per_mol": {"ωB97M-V electronic energy": 289.3, "spin–orbit shift": -0.6, "PBE0-D3(BJ) zero-point energy": -20.9, "heating to 298 K": 5.1}, "PBE0-D3(BJ)_entropy_at_298_K_J_per_mol_K": 245, "ωB97M-V_Gibbs_energy_at_1_bar_kJ_per_mol": {"298 K": 200, "500 K": 152, "700 K": 105}, "D3(BJ)_dispersion's_part_of_PBE0's_value_kJ_per_mol": 41.5}, "the_broken_bond_in_PBE0-D3(BJ)": {"ligand": "NEtMe", "distances_Å": {"Ta–N": 2.04}, "bond_order": 0.92, "relaxed_force_constant_N_per_m": 271, "ligand's_intrinsic_charge_e": -0.31, "ligand's_Bader_charge_e": -0.54, "electronic_energy_to_part_the_unrelaxed_fragments_kJ_per_mol": 382, "their_relaxation_afterwards_kJ_per_mol": {"the rest": -96, "the ligand": -9}}, "ceilings_on_the_rate": {"method": "A rough ceiling, as no path was searched: the equilibrium constant, times the rate at which the two products would rejoin if every collision of hard spheres 5 Å across did so, and at most kT/h. A barrier to rejoining, a change of spin or the need to line up makes the real rate lower, perhaps by powers of ten. It's the forward rate alone, in the high-pressure limit, so a small molecule at a reactor's pressure can be far slower, and a surface far faster. The rates aren't checked against measurements, and an error of 10 kJ/mol changes one 8-fold at 300 °C. The methods share their entropies, whose error can be tenfold too, and isn't in the spread.", "200 °C": {"log10_of_the_rate_per_s": {"ωB97M-V": -7.7, "PBE0-D3(BJ)": -6.4, "r²SCAN-D4": -7.1, "ωB97M(2)": -10.3}, "spread_across_methods_in_powers_of_ten": 3.9, "in_ωB97M-V": {"set_by": "the products' parting", "ΔH_kJ_per_mol": 272, "log10_of_the_prefactor_of_exp(−ΔH/RT)_per_s": 22.3}}, "300 °C": {"log10_of_the_rate_per_s": {"ωB97M-V": -2.6, "PBE0-D3(BJ)": -1.5, "r²SCAN-D4": -2.1, "ωB97M(2)": -4.7}, "spread_across_methods_in_powers_of_ten": 3.2, "in_ωB97M-V": {"set_by": "the products' parting", "ΔH_kJ_per_mol": 271, "log10_of_the_prefactor_of_exp(−ΔH/RT)_per_s": 22.1}}, "400 °C": {"log10_of_the_rate_per_s": {"ωB97M-V": 1.0, "PBE0-D3(BJ)": 1.9, "r²SCAN-D4": 1.4, "ωB97M(2)": -0.8}, "spread_across_methods_in_powers_of_ten": 2.7, "in_ωB97M-V": {"set_by": "the products' parting", "ΔH_kJ_per_mol": 270, "log10_of_the_prefactor_of_exp(−ΔH/RT)_per_s": 21.9}}}, "species": [{"species": "Ta(NEtMe)5", "name": "pentakis(ethylmethylamido)tantalum", "formula": "C15H40N5Ta", "spin": "singlet", "starts_relaxed": {"by the learned potential": 60, "by DFT, until clearly higher": 2}, "in_PBE0-D3(BJ)": {"bonds_to_the_centre": [{"ligand": "NEtMe", "count": 4, "distances_Å": {"Ta–N": 2.04}, "bond_order": 0.92, "relaxed_force_constant_N_per_m": 271, "ligand's_intrinsic_charge_e": -0.31}, {"ligand": "NEtMe", "count": 1, "distances_Å": {"Ta–N": 1.977}, "bond_order": 1.01, "relaxed_force_constant_N_per_m": 355, "ligand's_intrinsic_charge_e": -0.25}], "angles_degrees": {"N–Ta–N": [86, 103, 104, 107, 146, 153]}, "centre's_charge_e": {"intrinsic": 1.52, "Bader": 2.68}, "dipole_moment_D": 0.83, "highest_filled_level_eV": -5.45, "orbital_gap_eV": 5.16, "zero_point_energy_kJ_per_mol": 1453.5, "entropy_at_298_K_J_per_mol_K": 787, "strongest_harmonic_infrared_bands_[cm⁻¹,km/mol]": [[1022, 457], [2963, 196], [2976, 413], [2999, 264], [3113, 177]], "atoms_Å": "Ta 0.000 0.000 0.000; C 2.064 3.113 -1.137; C 2.464 1.647 -1.044; N 1.814 0.933 0.040; C 2.551 1.132 1.272; H 0.997 3.201 -1.354; H 2.614 3.618 -1.934; H 2.265 3.648 -0.206; H 3.553 1.579 -0.918; H 2.224 1.162 -1.988; H 3.550 0.681 1.194; H 2.036 0.672 2.115; H 2.697 2.192 1.515; C -0.332 -0.128 3.898; C -1.186 0.359 2.737; N -0.415 1.026 1.703; C -0.196 2.415 2.003; H 0.225 0.693 4.355; H 0.387 -0.872 3.550; H -0.951 -0.585 4.674; H -1.967 1.034 3.119; H -1.719 -0.493 2.303; H 0.312 2.560 2.967; H -1.144 2.972 2.057; H 0.416 2.881 1.232; C 0.699 -2.359 -3.049; C 1.286 -1.064 -2.506; N 0.276 -0.147 -2.008; C -0.286 0.656 -3.059; H 0.180 -2.899 -2.255; H 1.481 -3.007 -3.451; H -0.017 -2.164 -3.851; H 1.881 -0.578 -3.294; H 1.992 -1.296 -1.703; H -1.071 1.303 -2.668; H -0.724 0.047 -3.862; H 0.474 1.301 -3.528; C 2.083 -3.550 0.394; C 1.544 -2.343 1.146; N 0.271 -1.846 0.654; C -0.816 -2.783 0.831; H 3.057 -3.834 0.797; H 2.203 -3.328 -0.667; H 1.425 -4.415 0.487; H 1.440 -2.602 2.211; H 2.275 -1.535 1.092; H -0.686 -3.690 0.230; H -1.763 -2.329 0.544; H -0.895 -3.090 1.884; C -2.946 2.452 -0.814; C -2.907 1.204 0.056; N -1.987 0.188 -0.421; C -2.626 -0.626 -1.435; H -3.202 2.218 -1.850; H -3.687 3.164 -0.442; H -1.971 2.946 -0.810; H -3.917 0.775 0.113; H -2.629 1.493 1.067; H -3.023 -0.035 -2.271; H -3.474 -1.176 -1.002; H -1.929 -1.352 -1.851"}}, {"species": "Ta(NEtMe)4", "name": "tetrakis(ethylmethylamido)tantalum", "formula": "C12H32N4Ta", "spin": "doublet", "⟨S²⟩_in_ωB97M-V": 0.753, "starts_relaxed": {"by the learned potential": 52, "by DFT, until clearly higher": 2}, "in_PBE0-D3(BJ)": {"bonds_to_the_centre": [{"ligand": "NEtMe", "count": 2, "distances_Å": {"Ta–N": 2.001}, "bond_order": 0.94, "relaxed_force_constant_N_per_m": 318, "ligand's_intrinsic_charge_e": -0.33}, {"ligand": "NEtMe", "count": 2, "distances_Å": {"Ta–N": 1.99}, "bond_order": 0.98, "relaxed_force_constant_N_per_m": 328, "ligand's_intrinsic_charge_e": -0.31}], "angles_degrees": {"N–Ta–N": [106, 107, 109, 110, 117]}, "centre's_charge_e": {"intrinsic": 1.28, "Bader": 2.31}, "centre's_intrinsic_spin_population": 1.01, "dipole_moment_D": 0.14, "highest_filled_level_eV": -3.59, "orbital_gap_eV": 3.36, "zero_point_energy_kJ_per_mol": 1154.9, "entropy_at_298_K_J_per_mol_K": 718, "strongest_harmonic_infrared_bands_[cm⁻¹,km/mol]": [[898, 129], [1019, 172], [2950, 170], [2965, 471], [2977, 362]], "atoms_Å": "Ta 0.000 0.000 0.000; C -1.494 2.787 1.098; C -2.453 1.616 1.078; N -1.854 0.368 0.655; C -2.868 -0.650 0.487; H -2.018 3.694 1.403; H -0.667 2.624 1.790; H -1.068 2.968 0.108; H -3.295 1.859 0.410; H -2.898 1.494 2.079; H -3.658 -0.326 -0.205; H -2.435 -1.570 0.087; H -3.355 -0.902 1.441; C 2.839 -2.585 0.346; C 1.558 -2.520 -0.474; N 0.428 -1.931 0.224; C -0.091 -2.779 1.272; H 2.726 -3.215 1.230; H 3.657 -2.996 -0.249; H 3.123 -1.584 0.678; H 1.749 -1.932 -1.378; H 1.290 -3.531 -0.817; H 0.653 -3.013 2.046; H -0.933 -2.296 1.770; H -0.447 -3.736 0.865; C 0.757 0.391 3.135; C 1.684 1.230 2.279; N 1.475 1.041 0.860; C 2.571 1.594 0.097; H -0.293 0.596 2.915; H 0.936 -0.674 2.967; H 0.923 0.595 4.194; H 1.570 2.295 2.542; H 2.725 0.974 2.531; H 2.647 2.684 0.224; H 2.445 1.390 -0.967; H 3.537 1.167 0.408; C -1.270 2.266 -2.940; C 0.072 1.698 -2.496; N 0.012 0.352 -1.959; C -0.367 -0.633 -2.949; H -1.158 3.303 -3.264; H -1.693 1.705 -3.773; H -1.987 2.238 -2.116; H 0.497 2.355 -1.731; H 0.775 1.725 -3.344; H -0.330 -1.634 -2.516; H -1.382 -0.484 -3.341; H 0.320 -0.612 -3.806"}}, {"species": "NEtMe", "name": "ethylmethylaminyl radical", "formula": "C3H8N", "smiles": "CC[N]C", "spin": "doublet", "⟨S²⟩_in_ωB97M-V": 0.754}], "run_times": ["search over shapes, conformers and spins, with the learned potential OrbMol-v2, 3 runs (12 to 61 atoms): 22 to 1,913 s each on 4 vCPUs (AMD EPYC, Intel Xeon).", "PBE0-D3(BJ) relaxations and vibrations, in the DFT code, 2 runs (49 to 61 atoms): 1,493 to 2,153 s each on 32 vCPUs (AMD EPYC).", "single points in four functionals, with PBE0's charges and bond orders, in the DFT code, 2 runs (49 to 61 atoms): 624 to 631 s each on 32 vCPUs (AMD EPYC).", "PBE0-D3(BJ) relaxations and vibrations, in the DFT code (12 atoms): 32 s on 4 vCPUs (AMD EPYC).", "single points in four functionals, with PBE0's charges and bond orders, in the DFT code (12 atoms): 47 s on 4 vCPUs (AMD EPYC).", "PBE0 single points without and with spin–orbit coupling, in the DFT code (61 atoms): 61 s on 32 vCPUs (AMD EPYC).", "PBE0 single points without and with spin–orbit coupling, in the DFT code (49 atoms): 585 s on 16 vCPUs (AMD EPYC).", "PBE0 single points without and with spin–orbit coupling, in the DFT code (12 atoms): 33 s on 4 vCPUs (AMD EPYC).", "PBE0-D3(BJ) single points of the two unrelaxed fragments, in the DFT code (49 atoms): 65 s on 16 vCPUs (AMD EPYC)."]}